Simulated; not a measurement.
{"formula": "SrYSn6", "space_group": "P4/mmm", "property": "optical response and colour of a metal", "method": {"name": "r²SCAN", "program": "dft", "known_error": "In our tests on 21 metals, its reflectance near 633 nm missed the measured one by 4 percentage points in the median, but by 19 to 28 in copper, TiN and AuAl₂, and in an earlier test by 38 in VN."}, "notes": ["The spectrum is that of independent particles, without local fields or spin–orbit coupling. The free electrons' damping isn't calculated, but taken as 0.1 eV. The transitions between bands are smeared by 0.1 eV, and their lifetimes, which would smooth peaks and dips, are left out.", "A reflectance is a flat surface's at normal incidence, and the colour is that of its mirror reflection in daylight. They and ε are means over polarisations. The film is free-standing and has that mean ε, and the sunlight is AM1.5G. The sphere is far smaller than the wavelength, and a value for a range is a mean over photon energy.", "The lowest plasmon is taken as the first energy at which ε₁ rises through zero with an ε₂ under 2, or under 5 if that zero is sharp. The strongest peak of energy loss can lie far higher. Over 8 eV ε₁ often grazes zero, so the plasmon can be many eV wide, and another zero could have counted. Its energy hasn't been tested against measurement.", "The remaining notes are on the crystal's structure and ground state.", "r²SCAN puts grey tin, the reference for Sn, about 0.1 eV per atom too far below white tin, the metal (against the real difference in Mehl et al., arXiv:2010.07168). So a metal's formation energy can be about 0.1 eV too high for each Sn atom, as our fit to measured intermetallics also finds, with a wide scatter. That changes its energy above the hull only where elemental Sn is a competing phase."], "values": {"unscreened_plasma_energy_of_free_electrons_eV": 6.03, "polarisation_of_plasmon_and_onset": "none, as they are those of the mean ε", "lowest_plasmon_eV": 13.32, "interband_onset_eV": null, "reflectance_percent": {"450 nm": 71, "550 nm": 78, "633 nm": 79, "650 nm": 80}, "permittivity_at_633_nm": {"ε1": -26, "ε2": 21}, "interband_ε2": {"0.5 eV": 110, "0.75 eV": 80, "1 eV": 69, "1.25 eV": 51, "1.5 eV": 39, "2 eV": 20, "3 eV": 9.8, "5 eV": 5.9}, "plasmonic_quality_−ε1/ε2_at_633_nm": 1.2, "colour_CIELAB": {"L*": 91, "a*": 0, "b*": 4, "C*": 4}, "sunlight_absorbed_by_an_opaque_piece_percent": 22, "daylight_through_a_10_nm_film_percent": 19, "width_of_hyperbolic_range_eV": 0.0, "absorption_of_a_small_sphere_in_water_um2_per_um3": {"400 to 700 nm": 11, "700 to 1350 nm": 2.2}, "mean_interband_ε2_from_800_to_2500_nm": 67}, "structure": {"cell": {"a": 4.788, "c": 9.436}, "sites": [["Sr", "1a", 0, 0, 0], ["Y", "1b", 0, 0, 0.5], ["Sn", "1c", 0.5, 0.5, 0], ["Sn", "1d", 0.5, 0.5, 0.5], ["Sn", "4i", 0, 0.5, 0.2574]], "relaxed_in": "r²SCAN", "starting_structure": "a calculated one from the Alexandria database"}, "ground_state": {"method": "r²SCAN", "program": "dft", "energy_above_hull_meV_per_atom": 72, "magnetic_order": "none"}, "notes_on_the_results": {"notes": ["With the transitions between bands, the lowest plasmon lies at 13.32 eV, where the mean ε₁ rises through zero and ε₂, with the free electrons' part, is 0.19.", "The mean ε₂ of the transitions between bands is already over 1 at 0.3 eV, the lowest energy that is looked at, so no onset is given. A clear window, in which it stays under 1 just above the plasmon, is looked for only where the plasmon lies under 5 eV.", "The absorption of a small sphere of it in water has no strong, clear peak between 0.5 and 5 eV, but rises to 89 μm² per μm³ by 5 eV. The sphere's plasmon needs ε₁ near −3.5 and a small ε₂."]}, "run_times": {"this_property": ["r²SCAN single point with independent-particle optics (8 atoms, 294 k-points, 147-point k-mesh for the optics, 124 bands, k·p interpolation between the k-points): 84 s on 4 vCPUs (AMD EPYC)."]}}